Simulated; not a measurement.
{"material": "amorphous As₂₉Sb₂₄Se₄₇", "family": "chalcogenide glasses", "design": {"Ge": 0, "As": 29, "Sb": 24, "Si": 0, "Ga": 0, "chalcogens": {"Se": 100}}, "nominal_atomic_percent": {"As": 29, "Sb": 24, "Se": 47.0}, "method": "One small cell of this glass, which a learned potential quenched from the melt. r²SCAN-D3 in the DFT code relaxed the atoms without spin, in a cell whose volume the potential had set, and HSE06 was run on the result. A gap lies between a cell's highest filled and lowest empty levels at Γ. The gap without tail states leaves about four orbitals per hundred atoms out of each band. The formation energy is from the elements' crystals, with no correction. The quench is many orders of magnitude faster than any real melt's, and the glass has no hydrogen or pores, so a deposited film may be denser or lighter. This composition may crystallise or unmix when it is really melted. In tests r²SCAN-D3 lowered the potential's resting cells by 20 to 75 meV/atom, so the potential's structures are approximate. No glass with Sb and without Ge was compared with measurements. In such selenides this potential has given Sb four Se at 2.72 Å, where measured Ge–Ga–Sb–Se glasses have three at 2.58 Å, so this network may be its artefact.", "check_against_measurements": "None of these values has been checked against measurements.", "atoms_in_the_cell": {"As": 23, "Sb": 19, "Se": 37}, "shows_crystalline_order": false, "formation_energy_ev_per_atom": -0.074, "r2scan_gap_ev": 0.895, "r2scan_gap_without_tail_states_ev": 1.587, "hse06_gap_ev": 1.231, "hse06_gap_without_tail_states_ev": 1.983, "relaxation": {"converged": true, "steps": 33, "energy_change_ev": -2.539, "largest_force_left_ev_per_angstrom": 0.027}, "structure_from_the_learned_potential": {"cubic_cell_side_angstrom": 13.361, "positions_angstrom": {"As": [[7.013, 3.312, 12.391], [2.149, 5.463, 0.756], [8.211, 3.414, 1.232], [4.119, 12.922, 4.194], [5.24, 1.375, 2.836], [2.296, 3.903, 12.083], [7.223, 13.267, 2.625], [2.719, 1.599, 13.025], [0.052, 3.039, 11.156], [8.254, 6.076, 1.08], [8.699, 8.461, 11.581], [8.738, 1.438, 3.843], [3.22, 3.908, 2.467], [6.278, 11.695, 4.308], [7.146, 12.452, 6.507], [12.197, 11.194, 1.199], [9.163, 8.565, 0.664], [6.11, 6.135, 13.2], [12.621, 8.792, 1.852], [10.731, 7.472, 10.541], [3.2, 5.098, 4.727], [6.768, 7.061, 11.037], [6.004, 1.3, 6.571]], "Sb": [[5.301, 8.074, 5.768], [12.002, 3.777, 2.526], [1.657, 10.835, 3.995], [10.533, 4.799, 5.933], [12.118, 1.026, 8.112], [8.425, 1.018, 9.204], [2.148, 10.371, 12.818], [6.594, 2.95, 4.518], [8.389, 10.604, 9.906], [1.241, 2.421, 5.519], [3.559, 8.81, 9.364], [5.417, 8.031, 1.634], [5.662, 12.714, 12.591], [2.987, 5.067, 8.296], [0.524, 9.982, 7.506], [9.312, 7.97, 7.235], [12.206, 11.141, 10.893], [8.267, 4.869, 10.519], [10.972, 10.877, 4.942]], "Se": [[11.485, 10.544, 8.444], [5.204, 6.419, 7.841], [3.496, 8.325, 12.061], [7.194, 9.822, 0.954], [5.9, 11.101, 10.537], [0.338, 12.51, 2.513], [10.217, 11.433, 2.493], [8.195, 5.7, 6.589], [3.816, 0.409, 6.452], [0.841, 4.994, 5.268], [4.052, 10.025, 6.818], [10.546, 5.695, 3.483], [12.897, 9.024, 4.273], [3.22, 7.433, 4.288], [6.39, 2.521, 8.608], [13.134, 5.362, 0.763], [9.216, 0.152, 5.869], [0.454, 0.979, 12.357], [12.368, 8.671, 11.839], [1.631, 2.173, 2.878], [1.895, 10.917, 9.522], [9.797, 11.86, 11.683], [12.095, 1.743, 5.557], [10.311, 2.781, 8.866], [8.165, 1.278, 11.818], [9.067, 9.119, 4.919], [0.782, 12.156, 6.126], [3.908, 0.65, 11.177], [10.431, 2.877, 0.606], [4.088, 4.612, 10.659], [11.65, 6.881, 7.008], [1.562, 7.144, 8.902], [7.035, 6.598, 3.088], [0.794, 2.492, 8.924], [10.408, 5.495, 11.859], [4.021, 11.444, 0.909], [1.635, 8.825, 1.544]]}}, "structure_relaxed_by_dft": {"cubic_cell_side_angstrom": 13.361, "positions_angstrom": {"As": [[7.06, 3.145, 12.715], [2.316, 5.517, 0.783], [8.578, 3.511, 1.35], [4.12, 12.823, 4.147], [5.024, 1.195, 2.595], [2.345, 4.145, 12.049], [7.21, 13.304, 2.357], [2.899, 1.863, 12.977], [12.981, 2.584, 11.144], [8.498, 6.716, 1.236], [8.588, 8.441, 11.47], [8.403, 1.908, 3.287], [3.327, 4.029, 2.515], [6.392, 11.693, 4.107], [7.226, 12.243, 6.36], [11.86, 11.22, 1.356], [8.976, 9.062, 0.442], [6.357, 6.252, 0.092], [12.326, 8.843, 1.994], [10.686, 7.361, 10.593], [2.972, 4.998, 4.807], [6.689, 6.929, 11.144], [6.121, 1.149, 6.341]], "Sb": [[5.13, 8.071, 5.792], [12.306, 3.582, 2.426], [1.533, 10.745, 3.907], [10.78, 4.684, 5.922], [12.072, 0.865, 9.332], [8.35, 0.827, 9.216], [1.981, 10.518, 13.083], [6.129, 2.923, 4.304], [8.335, 10.544, 9.804], [0.836, 2.262, 5.359], [3.722, 8.902, 9.675], [5.253, 8.239, 1.462], [5.678, 12.825, 12.475], [3.103, 5.2, 8.467], [1.096, 9.938, 7.399], [9.455, 7.747, 7.442], [12.31, 10.818, 10.833], [8.191, 4.67, 10.756], [10.863, 11.155, 5.381]], "Se": [[11.746, 10.149, 8.438], [5.327, 6.28, 7.684], [3.445, 8.513, 12.271], [6.879, 10.133, 0.679], [5.916, 11.476, 10.217], [0.43, 12.354, 2.148], [10.134, 11.692, 2.891], [8.389, 5.583, 6.451], [3.867, 0.497, 6.307], [0.589, 4.874, 4.996], [3.984, 10.118, 6.73], [10.619, 5.332, 3.409], [12.802, 9.134, 4.333], [3.023, 7.334, 4.439], [6.414, 2.353, 8.374], [13.313, 5.391, 0.589], [9.3, 13.326, 6.039], [0.656, 1.004, 12.622], [12.289, 8.455, 12.012], [2.005, 2.079, 2.893], [2.013, 10.926, 9.641], [9.873, 11.817, 11.429], [11.932, 1.574, 4.635], [10.198, 2.574, 8.756], [8.202, 1.167, 11.852], [8.917, 9.396, 5.46], [0.808, 12.155, 6.06], [4.031, 0.91, 11.083], [10.632, 2.552, 0.605], [4.314, 4.669, 10.768], [11.807, 6.871, 6.951], [1.721, 7.24, 9.154], [7.078, 7.194, 3.112], [0.74, 2.38, 8.977], [10.401, 5.395, 11.949], [3.876, 11.755, 0.923], [1.314, 8.701, 1.515]]}}, "run_times": ["a learned potential's quench at 0.5 K/ps in LAMMPS, 4 melts to a run, 4 runs (400 atoms): 4,944 to 6,389 s each on 4 vCPUs (AMD EPYC).", "a learned potential's quench of 6 small cells in LAMMPS (79 atoms): 251 s on 4 vCPUs (Intel Xeon).", "r²SCAN-D3 relaxation, 6 runs (79 to 80 atoms): 182 to 438 s each on 16 vCPUs (AMD EPYC).", "r²SCAN-D3 single point, 6 runs (79 to 80 atoms): 9 to 16 s each on 16 vCPUs (AMD EPYC).", "HSE06 single point, 6 runs (79 to 80 atoms): 28 to 82 s each on 16 vCPUs (AMD EPYC, Intel Xeon)."]}